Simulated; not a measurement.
{"formula": "As2O3", "space_group": "P2_1/c", "property": "orbital make-up of the electronic states", "method": {"name": "r²SCAN+rVV10, with Löwdin's projections of the states", "program": "our DFT code", "known_error": "In our tests on 61 crystals, our DFT code and VASP agreed within 0.05 eV on a centre and 1 point on a share nine times in ten, but another choice of orbitals often changes a share by 10 to 60% of itself, and typically moves a centre by 0.1 eV, or by 0.3 for an early metal's d and 0.7 for a metal's p."}, "notes": ["Our DFT code projects the states on free atoms' orbitals, made orthogonal by Löwdin's method, and our own script averages over energy, so counts and shares are approximate.", "A shell's centre is the mean energy of the middle 80% of its filled states, over all its element's atoms, and its marks are the means around their 10% and 90% points. Its count includes its share of the bonds, so a formally empty shell has one too.", "What a shell has below the lowest energy that is counted, as in the 2s bands of N, O and F, is left out, so its count can be short.", "Energies are from the valence-band top, and states are counted down to −12 eV, or −17 for As 4s. A shell may have gaps between its marks, so its centre is a mean and needn't be a level. Weight in a distant band can pull a mark far out, and the centre too.", "The shares of the highest filled and the lowest empty state are means over any states that are degenerate with them. Those within 0.3 eV can differ, since a flatter band nearby can outweigh that state.", "The rest of the states lies in shells that aren't named, such as most elements' outer s, or in no orbital, as between the atoms.", "The remaining notes are on the crystal's structure and ground state.", "A real form can lie above another if it is made at high pressure or temperature. DFT can also misrank two forms, as r²SCAN puts rutile above anatase, and hcp Co above bcc.", "The gap in r²SCAN+rVV10 is typically 20 to 30% too narrow, by our tests."], "caution": "The crystal's structure or ground state is in some doubt; see the notes after the results.", "structure": {"cell": {"a": 8.027, "b": 4.553, "c": 10.67, "beta": 124.91}, "sites": [["As", "4e", 0.0542, 0.2282, 0.3755], ["As", "4e", 0.4208, 0.673, 0.3057], ["O", "4e", 0.0958, 0.611, 0.8145], ["O", "4e", 0.1675, 0.6377, 0.1314], ["O", "4e", 0.4606, 0.0525, 0.2865]], "relaxed_in": "r²SCAN+rVV10", "starting_structure": "a measured one from the Crystallography Open Database"}, "values": {"filled_shells": {"As 4s": {"electrons_per_atom": 1.4, "centre_eV": -7.32, "lower_mark_eV": -11.6, "upper_mark_eV": -1.0}, "As 4p": {"electrons_per_atom": 1.7, "centre_eV": -4.15, "lower_mark_eV": -7.3, "upper_mark_eV": -1.0}, "O 2p": {"electrons_per_atom": 4.9, "centre_eV": -3.71, "lower_mark_eV": -8.2, "upper_mark_eV": -1.4}}, "shares_within_0.3_eV_of_the_valence_band_top_percent": {"O 2p": 52, "As 4p": 25, "As 4s": 20, "the rest": 2}, "shares_within_0.3_eV_of_the_conduction_band_bottom_percent": {"As 4p": 67, "O 2p": 13, "As 4s": 2, "the rest": 18}, "shares_of_the_highest_filled_state_percent": {"O 2p": 51, "As 4p": 26, "As 4s": 20, "the rest": 2}, "shares_of_the_lowest_empty_state_percent": {"As 4p": 67, "O 2p": 13, "As 4s": 1, "the rest": 18}}, "ground_state": {"method": "r²SCAN+rVV10", "program": "our DFT code", "energy_above_hull_meV_per_atom": 7, "magnetic_order": "none"}, "notes_on_the_results": {"notes": ["The remaining notes are on the crystal's structure and ground state.", "The crystal lies 7 meV per atom above another structure of this formula, a measured one (COD 9009693) in space group P2_1/c too but with its atoms arranged differently."]}, "run_times": {"this_property": ["Our DFT code, r²SCAN+rVV10 single point with density of states (20 atoms, 72 k-points, 588-point k-mesh for the density of states): 24 s on 16 vCPUs (AMD EPYC)."]}}